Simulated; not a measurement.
{"material": "amorphous Si₀.₈Zr₀.₂O₂ on monolayer MoS₂", "family": "amorphous insulators on monolayer channels", "design": {"channel": "MoS2", "host": "Si", "guest": "Zr", "share": 0.2, "nitrogen": 0}, "what": "one periodic stack of amorphous Si₀.₈Zr₀.₂O₂ and monolayer MoS₂, with two interfaces", "formula": "Mo12Zr8H8O84S24Si32", "method": "A stack is periodic, with one perfect trigonal prismatic sheet of 12 formula units between the two faces of a film of the insulator. The film was melted and quenched alone by the learned potential PET-MAD, with every mass set to 25 u, and four hydrogens on each face, which extra anions balance (two H₂O in an oxide). Restraints kept it within 21 Å, the anions apart, and each hydrogen on an anion near its face. That potential, with D3's dispersion, laid the sheet on the film and set the stack's height. Then r²SCAN+rVV10 relaxed its atoms for up to about eight steps at Γ, and r²SCAN at one other k-point lined up the sheet and the film's middle by the potentials at their atoms. The insulator's edges are medians over 6 cells of the glass alone, which PET-MAD quenched and r²SCAN relaxed. They are from PBE0 with 1/ε∞ of exact exchange, in one snapshot of PET-MAD's zero-point and 300 K vibrations. The sheet is cut from the 2H crystal, as r²SCAN+rVV10 relaxes that. Its edges are the free sheet's in HSE06, each moved as spin–orbit coupling moves r²SCAN's. The code is our DFT code, but for the crystal, the spin–orbit shifts and the glass's ε∞, which are VASP's.", "check_against_measurements": {"summary": "This method failed its check, against 20 barriers for holes by photoemission on MoS₂ and WS₂ of one or more layers. A change of insulator was 1.31 eV off (root mean square), where 0.5 was allowed and predicting no change gives 1.28. The values were 1.0 eV off, and the worst, one each of TiO₂ and ZnO, 2.5 eV. Three changes of channel on silica were 0.95 eV off, against 0.57. Six conduction edges by internal photoemission were from 0.4 eV too low to 1.4 eV too high. These figures are from before hydrogen was tethered to the anions in the melt. The channel's gap, which the barrier for electrons subtracts, is unchecked, as are the density, the permittivity and the bonds.", "properties": {}}, "caveats": ["The barriers rest on the dipoles of the film's faces, which the potential and the assumed amount of hydrogen set, and the standard errors leave that out. The potential feels no long-range field, and nothing keeps a film unpolarised. So a stack's barriers are for the film's middle, between faces whose own can differ by 2 eV. An insulator that is grown on a sheet may meet it quite differently, and its screening of the sheet's gap isn't included.", "A stack has a gap if r²SCAN gives it over 0.3 eV at its one k-point. The others are averaged in, and the mean is unsound if they are the majority.", "By our own rule, a cell is partly crystallised if its cations' strongest Bragg peak is over half a perfect crystal's. Glassy ones have 0.15 to 0.4 of it, and some lie between.", "The hybrid's gaps of these glasses can miss those of real films by about 2 eV either way. Silica's is 9.9 eV against a measured 8.9 (Afanas'ev and Stesmans, 2000).", "The quick quench leaves defects in some films, such as molecules of water, or silicon with under four anions."], "against_photoemission": "This very pair wasn't compared. In the check's SiO₂ on monolayer MoS₂, the insulator's conduction edge over the channel's valence edge is 1.41 eV above one group's measured value. In the check's SiO₂ on multilayer MoS₂, the insulator's conduction edge over the channel's valence edge is 0.97 eV above one group's measured value. This design may miss by another amount.", "this_stack": {"electron_barrier_ev": 3.081, "hole_barrier_ev": 3.811, "r2scan_gap_at_one_k_point_ev": 2.138}, "mean_of_all_stacks": {"electron_barrier_ev": 2.997, "hole_barrier_ev": 3.896, "percent_with_a_gap": 100.0}, "partly_crystallised": false, "strongest_bragg_peak_of_the_cations": 0.266, "closest_pair_across_without_hydrogen": {"atoms": "S–O", "angstrom": 2.98}, "hydrogens_on_no_anion": 0, "oxygens_with_two_or_more_hydrogens": 2, "silicons_with_under_four_anions": 0, "quench_ps": 13.8, "structure_from_learned_potential": {"lattice_angstrom": [[11.0, 0.0, 0.0], [-5.5, 9.526, 0.0], [0.0, 0.0, 26.671]], "sites_fractional": [["Mo", 0.1684, 0.6666, 0.0587], ["S", 0.835, 0.3337, 0.9998], ["S", 0.8353, 0.3345, 0.1164], ["Mo", 0.3353, 0.001, 0.0586], ["S", 0.0032, 0.6676, 0.9999], ["S", 0.0013, 0.6679, 0.1162], ["Mo", 0.1682, 0.1678, 0.058], ["S", 0.8348, 0.8343, 0.9993], ["S", 0.8346, 0.8347, 0.1152], ["Mo", 0.3343, 0.5002, 0.0584], ["S", 0.0024, 0.1685, 0.9995], ["S", 0.0017, 0.168, 0.1161], ["Mo", 0.5016, 0.8335, 0.0589], ["S", 0.1684, 0.5009, 0.0], ["S", 0.1677, 0.5, 0.1168], ["Mo", 0.5004, 0.3328, 0.0579], ["S", 0.1692, 0.0014, 0.9999], ["S", 0.1672, 0.0011, 0.1163], ["Mo", 0.6676, 0.6672, 0.0578], ["S", 0.3343, 0.3343, 0.9998], ["S", 0.3347, 0.3338, 0.1162], ["Mo", 0.8352, 0.0016, 0.0576], ["S", 0.5005, 0.667, 0.0002], ["S", 0.5016, 0.6666, 0.1167], ["Mo", 0.6682, 0.1678, 0.0582], ["S", 0.3356, 0.8337, 0.0012], ["S", 0.3347, 0.834, 0.1173], ["Mo", 0.8352, 0.5003, 0.058], ["S", 0.5013, 0.1665, 1.0], ["S", 0.5021, 0.1684, 0.1166], ["Mo", 0.0016, 0.8341, 0.0577], ["S", 0.6675, 0.4999, 0.0001], ["S", 0.6673, 0.5002, 0.1158], ["Mo", 0.0017, 0.3343, 0.058], ["S", 0.667, 0.0004, 0.0], ["S", 0.6694, 0.0017, 0.1164], ["O", 0.6474, 0.3086, 0.8174], ["Si", 0.2643, 0.5481, 0.298], ["Si", 0.5394, 0.654, 0.6926], ["O", 0.144, 0.7521, 0.4166], ["O", 0.1352, 0.5616, 0.3239], ["Si", 0.8149, 0.0088, 0.4494], ["O", 0.5203, 0.8823, 0.5689], ["O", 0.5062, 0.7237, 0.6454], ["O", 0.9922, 0.5879, 0.2431], ["O", 0.4984, 0.2643, 0.5447], ["Zr", 0.4968, 0.2012, 0.3213], ["O", 0.8479, 0.5473, 0.7873], ["O", 0.8872, 0.487, 0.3709], ["O", 0.6722, 0.596, 0.4839], ["O", 0.4164, 0.3433, 0.8246], ["O", 0.8476, 0.2925, 0.4352], ["O", 0.0639, 0.0234, 0.5304], ["O", 0.8695, 0.7615, 0.5521], ["Zr", 0.7462, 0.1171, 0.7157], ["O", 0.9667, 0.2992, 0.3491], ["O", 0.1025, 0.4888, 0.4189], ["O", 0.351, 0.2492, 0.6535], ["Zr", 0.1839, 0.8985, 0.3682], ["O", 0.2363, 0.3913, 0.2894], ["Si", 0.2299, 0.2581, 0.3186], ["O", 0.3976, 0.0258, 0.6165], ["Si", 0.4547, 0.1625, 0.4964], ["O", 0.3766, 0.0478, 0.3667], ["O", 0.8176, 0.6146, 0.3041], ["Si", 0.1984, 0.6492, 0.4363], ["O", 0.7931, 0.8545, 0.4559], ["Si", 0.7134, 0.6316, 0.5429], ["Si", 0.954, 0.3967, 0.392], ["O", 0.5184, 0.3175, 0.7348], ["O", 0.0986, 0.8236, 0.8283], ["O", 0.1572, 0.6209, 0.8534], ["Si", 0.2224, 0.7879, 0.8435], ["O", 0.1919, 0.3987, 0.8441], ["O", 0.8292, 0.6384, 0.8949], ["O", 0.8084, 0.0093, 0.7577], ["O", 0.5537, 0.8807, 0.3507], ["Zr", 0.7491, 0.0815, 0.5953], ["O", 0.4058, 0.6206, 0.3305], ["O", 0.3852, 0.1025, 0.7957], ["O", 0.6716, 0.018, 0.4478], ["O", 0.5881, 0.2067, 0.4598], ["Si", 0.6877, 0.1673, 0.43], ["O", 0.6186, 0.3904, 0.3516], ["O", 0.6018, 0.678, 0.5631], ["Si", 0.2032, 0.6348, 0.555], ["O", 0.3457, 0.1779, 0.4606], ["O", 0.7249, 0.7657, 0.816], ["Si", 0.2577, 0.4879, 0.7311], ["O", 0.7892, 0.0584, 0.3078], ["Si", 0.0563, 0.161, 0.5146], ["O", 0.2616, 0.6435, 0.2498], ["O", 0.2594, 0.354, 0.755], ["Si", 0.4976, 0.2751, 0.7937], ["O", 0.6123, 0.3307, 0.6414], ["O", 0.417, 0.6197, 0.7336], ["O", 0.6893, 0.762, 0.7161], ["O", 0.7871, 0.6489, 0.3964], ["O", 0.8811, 0.9473, 0.2257], ["Zr", 0.8749, 0.7059, 0.8276], ["O", 0.3347, 0.6085, 0.5681], ["Si", 0.771, 0.5298, 0.3569], ["O", 0.4024, 0.004, 0.5166], ["O", 0.1499, 0.5145, 0.7647], ["Si", 0.8387, 0.5776, 0.2475], ["Si", 0.1329, 0.661, 0.277], ["O", 0.3029, 0.8755, 0.8931], ["O", 0.2452, 0.7872, 0.5764], ["O", 0.8959, 0.0659, 0.3966], ["Si", 0.9311, 0.14, 0.3423], ["Si", 0.6353, 0.0336, 0.3256], ["Si", 0.1044, 0.4751, 0.8232], ["O", 0.9335, 0.3841, 0.8283], ["O", 0.0614, 0.1368, 0.3151], ["O", 0.2767, 0.9515, 0.7214], ["Si", 0.2231, 0.1755, 0.4265], ["O", 0.5722, 0.6837, 0.4064], ["Si", 0.4936, 0.7212, 0.5856], ["Si", 0.2541, 0.3108, 0.8134], ["O", 0.8063, 0.308, 0.7422], ["Zr", 0.0755, 0.3651, 0.6194], ["O", 0.4908, 0.7561, 0.8815], ["Si", 0.7052, 0.6943, 0.4354], ["O", 0.2741, 0.2838, 0.3783], ["O", 0.0678, 0.928, 0.6174], ["O", 0.3331, 0.8386, 0.797], ["O", 0.852, 0.9728, 0.5913], ["O", 0.7166, 0.2409, 0.571], ["O", 0.2077, 0.4549, 0.674], ["O", 0.3577, 0.716, 0.4162], ["O", 0.892, 0.1043, 0.4984], ["Si", 0.504, 0.3532, 0.6762], ["O", 0.7135, 0.4143, 0.2384], ["O", 0.5547, 0.0351, 0.7467], ["Si", 0.8086, 0.3851, 0.7933], ["O", 0.1292, 0.0748, 0.7091], ["Si", 0.3984, 0.9781, 0.7628], ["O", 0.1248, 0.0197, 0.4034], ["O", 0.5399, 0.5147, 0.6743], ["O", 0.6448, 0.0156, 0.6547], ["Si", 0.4733, 0.7274, 0.3768], ["O", 0.9332, 0.8539, 0.7648], ["O", 0.0941, 0.2661, 0.5611], ["Si", 0.7819, 0.8524, 0.7636], ["Si", 0.9598, 0.9186, 0.5748], ["Si", 0.3931, 0.9314, 0.5707], ["O", 0.1518, 0.1449, 0.8197], ["O", 0.1591, 0.808, 0.2996], ["O", 0.8269, 0.6823, 0.2084], ["O", 0.1906, 0.6402, 0.4959], ["O", 0.7137, 0.4977, 0.5671], ["O", 0.0666, 0.5153, 0.583], ["O", 0.1453, 0.23, 0.4643], ["Zr", 0.2422, 0.0409, 0.6554], ["Si", 0.6383, 0.3309, 0.581], ["O", 0.8951, 0.2218, 0.6485], ["O", 0.3316, 0.2102, 0.2925], ["Zr", 0.1405, 0.0027, 0.7711], ["O", 0.6561, 0.151, 0.3692], ["O", 0.5588, 0.0787, 0.2844], ["H", 0.8383, 0.9745, 0.2518], ["H", 0.9784, 0.0193, 0.2261], ["H", 0.8475, 0.7764, 0.2187], ["H", 0.6939, 0.3819, 0.2042], ["H", 0.7822, 0.5942, 0.9255], ["H", 0.4218, 0.6576, 0.8799], ["H", 0.5649, 0.7668, 0.859], ["H", 0.3859, 0.8677, 0.899]]}, "structure_after_r2scan": {"lattice_angstrom": [[11.0, 0.0, 0.0], [-5.5, 9.526, 0.0], [0.0, 0.0, 26.671]], "sites_fractional": [["Mo", 0.1713, 0.627, 0.0592], ["S", 0.838, 0.2937, 0.0003], ["S", 0.8376, 0.2941, 0.1175], ["Mo", 0.3376, 0.9601, 0.0588], ["S", 0.0056, 0.6274, 0.0001], ["S", 0.0043, 0.6276, 0.1174], ["Mo", 0.1708, 0.127, 0.0587], ["S", 0.8379, 0.7949, 0.0], ["S", 0.838, 0.7951, 0.1163], ["Mo", 0.3379, 0.4604, 0.059], ["S", 0.0047, 0.128, 0.0001], ["S", 0.0045, 0.1271, 0.1174], ["Mo", 0.5049, 0.7937, 0.0593], ["S", 0.1714, 0.4608, 0.0004], ["S", 0.1713, 0.4603, 0.1177], ["Mo", 0.5038, 0.2929, 0.0582], ["S", 0.1712, 0.9605, 0.0], ["S", 0.1707, 0.9602, 0.1173], ["Mo", 0.6712, 0.6273, 0.0586], ["S", 0.337, 0.2938, 0.0], ["S", 0.338, 0.2932, 0.1172], ["Mo", 0.8379, 0.9615, 0.0585], ["S", 0.5042, 0.6272, 0.0004], ["S", 0.5052, 0.6268, 0.1177], ["Mo", 0.6708, 0.1271, 0.0588], ["S", 0.3384, 0.7928, 0.001], ["S", 0.3379, 0.794, 0.1177], ["Mo", 0.8383, 0.4607, 0.0587], ["S", 0.5039, 0.1259, 0.9999], ["S", 0.5041, 0.1273, 0.1172], ["Mo", 0.0046, 0.794, 0.0585], ["S", 0.6716, 0.4606, 0.0001], ["S", 0.6699, 0.459, 0.1166], ["Mo", 0.0047, 0.2941, 0.059], ["S", 0.6703, 0.9603, 0.0002], ["S", 0.6718, 0.9611, 0.1175], ["O", 0.6438, 0.3284, 0.8147], ["Si", 0.2697, 0.5638, 0.2945], ["Si", 0.5347, 0.6666, 0.6946], ["O", 0.1701, 0.7752, 0.4141], ["O", 0.1512, 0.5813, 0.3272], ["Si", 0.8198, 0.0253, 0.4474], ["O", 0.5148, 0.8942, 0.5702], ["O", 0.5062, 0.7453, 0.6489], ["O", 0.9687, 0.5696, 0.2531], ["O", 0.4938, 0.276, 0.5425], ["Zr", 0.5115, 0.2278, 0.3186], ["O", 0.8468, 0.5672, 0.7849], ["O", 0.8947, 0.5003, 0.3684], ["O", 0.6533, 0.6147, 0.4844], ["O", 0.4103, 0.3603, 0.8206], ["O", 0.8496, 0.307, 0.4341], ["O", 0.061, 0.0334, 0.5281], ["O", 0.8633, 0.7747, 0.5505], ["Zr", 0.7451, 0.1338, 0.7156], ["O", 0.9779, 0.3158, 0.3497], ["O", 0.104, 0.5045, 0.4221], ["O", 0.3435, 0.2622, 0.6509], ["Zr", 0.1908, 0.9146, 0.3652], ["O", 0.2391, 0.4059, 0.2877], ["Si", 0.2361, 0.2743, 0.3167], ["O", 0.3921, 0.0376, 0.6159], ["Si", 0.455, 0.1732, 0.4946], ["O", 0.382, 0.0625, 0.3599], ["O", 0.7986, 0.6193, 0.3096], ["Si", 0.217, 0.666, 0.4335], ["O", 0.7963, 0.8708, 0.4557], ["Si", 0.7053, 0.6465, 0.5427], ["Si", 0.9608, 0.4116, 0.3923], ["O", 0.5105, 0.3282, 0.7321], ["O", 0.0975, 0.839, 0.8295], ["O", 0.1543, 0.6356, 0.8534], ["Si", 0.2218, 0.8032, 0.8448], ["O", 0.184, 0.4108, 0.842], ["O", 0.8223, 0.631, 0.8932], ["O", 0.8055, 0.0228, 0.7571], ["O", 0.5588, 0.8999, 0.347], ["Zr", 0.7495, 0.1005, 0.5946], ["O", 0.4224, 0.6443, 0.3201], ["O", 0.3833, 0.1183, 0.7948], ["O", 0.6752, 0.0318, 0.4452], ["O", 0.59, 0.2169, 0.4591], ["Si", 0.6903, 0.1811, 0.4281], ["O", 0.6184, 0.4001, 0.3616], ["O", 0.5986, 0.6928, 0.5673], ["Si", 0.2076, 0.6495, 0.5521], ["O", 0.348, 0.1869, 0.4575], ["O", 0.7279, 0.7846, 0.8186], ["Si", 0.2495, 0.5028, 0.7302], ["O", 0.7978, 0.0782, 0.3057], ["Si", 0.0601, 0.175, 0.5128], ["O", 0.2432, 0.6448, 0.2467], ["O", 0.2428, 0.3628, 0.7524], ["Si", 0.4926, 0.2912, 0.7914], ["O", 0.6057, 0.3454, 0.6392], ["O", 0.4111, 0.6292, 0.7353], ["O", 0.6847, 0.7692, 0.7193], ["O", 0.8018, 0.658, 0.4049], ["O", 0.8705, 0.9104, 0.2329], ["Zr", 0.8741, 0.7198, 0.8292], ["O", 0.3311, 0.6195, 0.5735], ["Si", 0.7717, 0.5393, 0.3632], ["O", 0.4017, 0.0157, 0.5158], ["O", 0.1442, 0.5327, 0.7639], ["Si", 0.8159, 0.5588, 0.2567], ["Si", 0.1214, 0.6611, 0.2794], ["O", 0.2989, 0.8886, 0.8951], ["O", 0.2396, 0.7982, 0.5748], ["O", 0.9008, 0.0786, 0.3945], ["Si", 0.9387, 0.1557, 0.3407], ["Si", 0.6436, 0.0534, 0.3226], ["Si", 0.0995, 0.4911, 0.8224], ["O", 0.9282, 0.4016, 0.8269], ["O", 0.0682, 0.151, 0.3132], ["O", 0.2754, 0.9641, 0.7209], ["Si", 0.2264, 0.1882, 0.4241], ["O", 0.596, 0.7052, 0.3954], ["Si", 0.4905, 0.7365, 0.5893], ["Si", 0.2459, 0.3236, 0.811], ["O", 0.8037, 0.3258, 0.7403], ["Zr", 0.0802, 0.3847, 0.6156], ["O", 0.488, 0.7753, 0.8832], ["Si", 0.7096, 0.7112, 0.435], ["O", 0.277, 0.2986, 0.3766], ["O", 0.0621, 0.9421, 0.6164], ["O", 0.3326, 0.8564, 0.7982], ["O", 0.8499, 0.9894, 0.5887], ["O", 0.7127, 0.2561, 0.5694], ["O", 0.203, 0.4784, 0.6726], ["O", 0.3692, 0.7133, 0.4098], ["O", 0.8978, 0.1239, 0.4957], ["Si", 0.4964, 0.3667, 0.6739], ["O", 0.6936, 0.3871, 0.2581], ["O", 0.5542, 0.0511, 0.7465], ["Si", 0.8057, 0.4044, 0.7913], ["O", 0.1286, 0.0879, 0.7095], ["Si", 0.3971, 0.9932, 0.7626], ["O", 0.1283, 0.0325, 0.401], ["O", 0.5317, 0.5281, 0.6729], ["O", 0.6461, 0.0356, 0.6542], ["Si", 0.4872, 0.7423, 0.369], ["O", 0.9317, 0.8683, 0.7652], ["O", 0.103, 0.2795, 0.5599], ["Si", 0.7805, 0.8665, 0.765], ["Si", 0.9557, 0.9322, 0.5729], ["Si", 0.3882, 0.9431, 0.5703], ["O", 0.1477, 0.1574, 0.8184], ["O", 0.146, 0.8109, 0.2981], ["O", 0.7857, 0.6355, 0.2116], ["O", 0.2303, 0.6705, 0.4932], ["O", 0.7072, 0.5112, 0.5645], ["O", 0.0631, 0.5234, 0.5737], ["O", 0.1508, 0.2433, 0.4628], ["Zr", 0.2367, 0.0538, 0.655], ["Si", 0.6328, 0.345, 0.579], ["O", 0.8994, 0.2419, 0.6446], ["O", 0.3439, 0.2343, 0.2908], ["Zr", 0.1388, 0.0135, 0.7715], ["O", 0.6621, 0.1679, 0.3672], ["O", 0.5714, 0.102, 0.2811], ["H", 0.8249, 0.9488, 0.2531], ["H", 0.9692, 0.9766, 0.2364], ["H", 0.8119, 0.7338, 0.2175], ["H", 0.7074, 0.3253, 0.2361], ["H", 0.7799, 0.578, 0.9232], ["H", 0.4322, 0.6755, 0.8885], ["H", 0.5652, 0.7866, 0.8622], ["H", 0.3801, 0.8792, 0.9027]]}, "definitions": "The barrier for holes is the channel's valence edge less the insulator's, and that for electrons is the insulator's conduction edge less the channel's. By our own rule, the glass's valence edge passes over one filled level for every 20 anions, which in oxides usually puts it 0.2 to 0.7 eV under the highest, and with nitrogen can put it further. Its conduction edge passes over up to as many empty levels that are spread over fewer than ten atoms.", "run_times": ["r²SCAN and HSE06 on the channel in our DFT code, 2 runs (3 to 12 atoms): 8 to 30 s each on 16 vCPUs (AMD EPYC, Intel Xeon).", "melt, quench and vibrations of the glass with PET-MAD, 6 runs (105 atoms): 2,096 to 2,919 s each on 4 vCPUs (AMD EPYC).", "r²SCAN relaxation of the glass in our DFT code, 6 runs (105 atoms): 147 to 298 s each on 16 vCPUs (AMD EPYC, Intel Xeon).", "levels of the glass in our DFT code, once with HSE06 and twice with dielectric-dependent PBE0, 6 runs (105 atoms): 172 to 448 s each on 16 vCPUs (AMD EPYC, Intel Xeon).", "melt and quench of the film with PET-MAD, 16 runs (132 atoms): 1,744 to 2,681 s each on 4 vCPUs (AMD EPYC).", "relaxation of the sheet on the film with PET-MAD and D3, 16 runs (168 atoms): 246 to 754 s each on 4 vCPUs (AMD EPYC, Intel Xeon).", "r²SCAN+rVV10 relaxation of the stack in our DFT code, 16 runs (168 atoms): 66 to 124 s each on 16 vCPUs (AMD EPYC, Intel Xeon)."]}